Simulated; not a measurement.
{"material": "amorphous SiO₂/largely crystalline HfO₂ with an oxide layer of 75% B and 25% In", "family": "dipole layers between amorphous silica and largely crystalline hafnia", "design": {"dopant": "B", "codopant": "In", "share": 25}, "added_cations_1e14_per_cm2": {"B": 5.44, "In": 1.81}, "method": "Learned potentials made this structure. NEP89 quenched the two films, and PET-MAD relaxed them, and then, with every mass set to 25 u, melted the middle of the stack at 5000 K, held it at 3200 K for 4.5 ps, cooled it to 1400 K in 9 ps and then to 100 K, and relaxed it. r²SCAN at 500 eV (PAW, Γ point, dipole correction) then relaxed it for up to 12 steps, towards 0.12 eV/Å. Atoms tagged 0 stayed where the potentials put them, and those tagged 2 moved as one body. The undoped stacks' and crystalline oxides' values were calculated beforehand in the DFT code, with the same PAW files. A threshold shift is the vacuum step of a blank, which is the same stack with a layer of HfO₂, less this stack's.", "check_against_measurements": "This method missed its check: for six elements, differences between mean shifts were 0.32 V off, where 0.25 was allowed and predicting no change gives 0.44. That supports a large change's direction, and not its size. The other quantities are unchecked. No measured shift was compared for B. No measured shift was compared for In.", "limits": "There is no silicon channel, gate metal or fixed charge, and the layer was put at the interface by hand. The potentials have no explicit long-range electrostatics. PET-MAD's energies favour large dipoles more than r²SCAN's do, so it probably exaggerates differences between layers. The slab's free faces can set its gap. The melt's height is fixed by an assumed volume for each oxide, which the added thickness mostly repeats.", "note": "This is one small glass. Its step scatters from glass to glass by 0.6 to 1.2 V, depending on the layer, so only the mean of many is a prediction. A state's shares are as the DFT code divides it among the atoms, and another division would give other shares.", "zero_of_the_shifts": "The blank only adds HfO₂ to HfO₂, which should shift nothing, yet its vacuum step lies 0.26 ± 0.05 V from that of the stack with no layer, for an unknown cause. So the zero of these shifts is unsure by about that much, and those from the blank were mostly more negative than the measured ones. This layer's mean shift is negative from the blank and positive from the stack with no layer, so the calculation doesn't show which way it moves a threshold.", "threshold_shift_of_all_cells_V": {"mean": -0.153, "standard_error": 0.076, "cells": 126, "mean_from_the_stack_with_no_layer": 0.111}, "r2SCAN": {"vacuum_step_hafnia_less_silica_eV": -2.971, "slab_gap_eV": 3.224, "highest_filled_state_shares": {"O": 0.94, "Si": 0.02, "Hf": 0.01, "In": 0.0, "B": 0.04}, "lowest_empty_state_shares": {"O": 0.4, "Si": 0.0, "Hf": 0.6, "In": 0.0, "B": 0.0}, "threshold_shift_V": 1.29, "largest_force_left_eV_per_angstrom": 0.11, "dopants": {"B": {"effective_coordination_number": 2.93, "oxygen_bond_angstrom": 1.371, "share_of_its_oxygens_on_Si": 0.38, "share_of_its_oxygens_on_Hf": 0.44}, "In": {"effective_coordination_number": 5.4, "oxygen_bond_angstrom": 2.171, "share_of_its_oxygens_on_Si": 0.23, "share_of_its_oxygens_on_Hf": 0.69}}, "Si_O_Si_bridges": 41, "oxygens_on_one_Si": 14, "O_O_bonds": 0}, "structure_from_the_learned_potentials": {"cell_angstrom": [10.5, 10.5, 29.0], "elements": "O O Si O O Si O Si Si O O O Si O O O O O O O O O O Si O O O O O Si Si O Si Si O O O O Si O O O O Si Si O Si Si Si O O Si Si O Si O O O Si O O O Si O Si O O Si O O O Si O O Hf O O O Hf O Hf O O O O O O Hf O O Hf O O O O O Hf O Hf O Hf O Hf O Hf Hf O Hf Hf Hf O Hf O O Hf O O Hf O Hf O Hf O O O O O O O O Hf Hf O Hf O O O O Hf O Hf O O O In O O O O O O O O B B O B O B In B O B O", "tags": "10111001000001111011110001100110010111100010001010000010110100100001101012122121121112211211112112221122221222212121212211221221111211122221121211111111111111111111", "positions_angstrom": [[8.92, 5.373, 13.444], [4.267, 9.809, 8.86], [1.312, 3.376, 12.993], [4.039, 0.767, 15.826], [2.79, 0.398, 10.689], [1.011, 0.326, 6.813], [6.202, 9.382, 6.94], [7.88, 0.131, 12.111], [4.406, 6.244, 7.282], [1.91, 1.123, 5.711], [3.037, 5.492, 7.672], [6.726, 3.792, 5.252], [10.164, 8.204, 6.7], [1.068, 6.331, 9.988], [2.438, 8.473, 14.519], [4.234, 8.174, 12.077], [8.547, 3.432, 11.73], [7.624, 4.59, 7.67], [2.494, 8.417, 10.034], [6.779, 9.868, 12.985], [10.358, 3.173, 13.701], [2.464, 3.787, 14.037], [8.337, 10.475, 7.93], [10.288, 6.881, 9.242], [7.386, 8.302, 8.979], [2.03, 3.947, 9.446], [8.509, 9.603, 11.004], [5.408, 3.419, 7.534], [9.9, 5.67, 8.236], [2.498, 0.612, 12.26], [3.01, 7.507, 11.295], [10.489, 1.35, 7.518], [3.357, 1.663, 6.238], [1.917, 5.111, 10.552], [8.288, 2.269, 6.598], [1.201, 4.475, 11.839], [3.272, 5.931, 10.948], [5.314, 4.16, 20.086], [7.978, 8.162, 10.47], [9.252, 4.658, 5.748], [2.946, 2.609, 7.519], [0.332, 9.541, 6.087], [1.576, 1.928, 12.325], [2.288, 4.052, 7.847], [7.985, 3.82, 6.28], [8.599, 2.178, 9.234], [7.731, 2.667, 10.538], [4.647, 9.438, 7.319], [2.765, 9.881, 9.406], [0.233, 6.815, 6.065], [1.908, 10.267, 8.037], [6.268, 4.406, 8.523], [8.918, 1.454, 7.837], [4.84, 5.424, 5.916], [2.658, 4.997, 15.107], [10.433, 8.205, 8.314], [3.663, 0.704, 13.405], [6.587, 3.7, 9.946], [7.622, 9.087, 7.594], [9.234, 7.144, 10.402], [4.16, 0.255, 6.466], [5.475, 5.844, 8.49], [3.782, 7.617, 15.104], [4.175, 7.852, 7.072], [10.364, 5.351, 6.704], [8.543, 8.26, 6.541], [1.026, 4.237, 6.846], [8.864, 3.769, 13.286], [8.282, 2.447, 16.795], [4.233, 2.712, 5.322], [7.16, 1.35, 11.273], [5.255, 3.833, 5.937], [7.796, 4.104, 19.498], [6.604, 0.728, 23.688], [6.699, 2.449, 19.621], [6.607, 4.228, 23.698], [1.352, 0.726, 23.688], [0.71, 8.858, 17.772], [2.648, 9.468, 23.319], [0.691, 0.683, 19.979], [4.336, 7.967, 18.392], [9.374, 2.476, 21.929], [5.345, 0.804, 20.081], [1.863, 0.978, 14.939], [5.034, 5.952, 18.217], [9.045, 7.728, 23.74], [6.652, 5.974, 21.736], [5.996, 8.065, 13.035], [10.36, 2.579, 17.937], [6.648, 9.478, 21.731], [1.421, 5.948, 19.68], [7.893, 0.968, 19.428], [0.204, 7.712, 20.097], [2.762, 7.487, 19.552], [6.653, 2.484, 21.734], [10.329, 8.96, 14.689], [6.535, 5.812, 19.618], [1.4, 5.972, 21.736], [2.65, 2.472, 23.322], [6.604, 7.729, 23.689], [6.815, 9.804, 19.642], [5.504, 2.502, 17.927], [7.9, 9.474, 23.314], [4.12, 9.47, 21.929], [10.486, 0.726, 22.214], [7.901, 2.474, 23.318], [9.934, 0.868, 16.249], [7.901, 5.975, 23.321], [2.649, 5.97, 23.323], [10.486, 7.725, 22.215], [3.794, 7.722, 23.746], [4.365, 0.763, 17.747], [3.798, 4.22, 23.748], [2.596, 4.367, 19.412], [5.235, 7.722, 22.218], [9.112, 0.658, 13.043], [4.123, 5.972, 21.935], [1.272, 2.55, 19.471], [1.352, 7.722, 23.691], [10.489, 4.225, 22.219], [3.213, 9.808, 18.642], [1.497, 9.352, 19.542], [9.045, 0.722, 23.739], [9.372, 9.476, 21.923], [6.86, 7.506, 11.351], [3.793, 0.717, 23.741], [1.403, 2.482, 21.735], [5.64, 9.561, 17.972], [0.311, 6.044, 18.027], [3.284, 7.612, 16.675], [9.481, 7.734, 18.241], [5.24, 4.224, 22.222], [5.686, 7.772, 20.023], [4.12, 4.016, 18.179], [1.26, 5.754, 15.338], [4.125, 2.475, 21.935], [1.399, 9.473, 21.732], [9.048, 4.223, 23.742], [5.234, 0.722, 22.216], [8.496, 9.002, 19.224], [0.012, 0.448, 14.408], [1.356, 4.225, 23.696], [8.478, 7.637, 13.962], [9.373, 5.975, 21.932], [1.098, 7.586, 16.145], [9.299, 7.596, 16.218], [8.062, 6.383, 18.539], [7.939, 3.106, 14.47], [1.782, 7.563, 12.416], [6.66, 6.221, 13.695], [5.13, 8.365, 14.889], [3.3, 4.356, 16.458], [2.948, 2.098, 18.429], [9.542, 1.892, 17.007], [3.2, 0.83, 14.737], [1.492, 9.893, 12.819], [9.286, 8.075, 14.938], [3.728, 6.105, 14.535], [8.196, 3.452, 15.784], [9.268, 4.521, 18.087], [7.975, 6.311, 13.737], [0.157, 4.236, 20.083], [1.884, 8.612, 13.241], [8.502, 4.685, 16.189]]}, "structure_after_r2SCAN": {"cell_angstrom": [10.5, 10.5, 29.0], "elements": "O O Si O O Si O Si Si O O O Si O O O O O O O O O O Si O O O O O Si Si O Si Si O O O O Si O O O O Si Si O Si Si Si O O Si Si O Si O O O Si O O O Si O Si O O Si O O O Si O O Hf O O O Hf O Hf O O O O O O Hf O O Hf O O O O O Hf O Hf O Hf O Hf O Hf Hf O Hf Hf Hf O Hf O O Hf O O Hf O Hf O Hf O O O O O O O O Hf Hf O Hf O O O O Hf O Hf O O O In O O O O O O O O B B O B O B In B O B O", "tags": "10111001000001111011110001100110010111100010001010000010110100100001101012122121121112211211112112221122221222212121212211221221111211122221121211111111111111111111", "positions_angstrom": [[8.613, 5.37, 13.375], [4.267, 9.809, 8.86], [1.031, 3.394, 12.936], [3.547, 0.694, 15.881], [2.661, 0.358, 10.694], [1.011, 0.326, 6.813], [6.202, 9.382, 6.94], [7.651, 0.122, 12.038], [4.406, 6.244, 7.282], [1.91, 1.123, 5.711], [3.037, 5.492, 7.672], [6.726, 3.792, 5.252], [10.164, 8.204, 6.7], [1.081, 6.342, 9.96], [2.087, 8.54, 14.415], [4.035, 8.186, 12.062], [8.425, 3.385, 11.666], [7.624, 4.59, 7.67], [2.471, 8.384, 9.945], [6.537, 9.894, 12.924], [10.088, 3.184, 13.671], [2.105, 3.849, 14.039], [8.337, 10.475, 7.93], [10.288, 6.881, 9.242], [7.386, 8.302, 8.979], [2.012, 3.931, 9.448], [8.39, 9.567, 11.049], [5.408, 3.419, 7.534], [9.9, 5.67, 8.236], [2.227, 0.625, 12.218], [2.853, 7.484, 11.247], [10.489, 1.35, 7.518], [3.357, 1.663, 6.238], [1.841, 5.078, 10.555], [8.288, 2.269, 6.598], [0.975, 4.489, 11.775], [3.172, 5.889, 11.04], [4.605, 4.152, 20.086], [7.917, 8.116, 10.481], [9.252, 4.658, 5.748], [2.946, 2.609, 7.519], [0.332, 9.541, 6.087], [1.352, 1.971, 12.244], [2.288, 4.052, 7.847], [7.985, 3.82, 6.28], [8.599, 2.178, 9.234], [7.639, 2.623, 10.471], [4.647, 9.438, 7.319], [2.752, 9.868, 9.385], [0.233, 6.815, 6.065], [1.908, 10.267, 8.037], [6.268, 4.406, 8.523], [8.918, 1.454, 7.837], [4.84, 5.424, 5.916], [2.187, 5.078, 15.092], [10.433, 8.205, 8.314], [3.325, 0.678, 13.436], [6.52, 3.684, 9.933], [7.622, 9.087, 7.594], [9.214, 7.142, 10.402], [4.16, 0.255, 6.466], [5.475, 5.844, 8.49], [3.412, 7.688, 15.038], [4.175, 7.852, 7.072], [10.364, 5.351, 6.704], [8.543, 8.26, 6.541], [1.026, 4.237, 6.846], [8.604, 3.767, 13.213], [7.726, 2.44, 16.647], [4.233, 2.712, 5.322], [6.982, 1.311, 11.134], [5.255, 3.833, 5.937], [7.074, 4.087, 19.431], [5.854, 0.719, 23.667], [5.989, 2.436, 19.614], [5.857, 4.218, 23.677], [0.603, 0.717, 23.668], [0.062, 8.832, 17.728], [1.898, 9.459, 23.299], [-0.034, 0.679, 19.957], [3.626, 7.962, 18.425], [8.624, 2.466, 21.908], [4.63, 0.787, 20.058], [1.472, 1.058, 14.878], [4.322, 5.948, 18.25], [8.295, 7.718, 23.72], [5.902, 5.965, 21.716], [5.778, 8.067, 12.992], [9.727, 2.606, 17.879], [5.899, 9.468, 21.71], [0.656, 5.939, 19.65], [7.191, 0.96, 19.453], [-0.556, 7.698, 20.063], [2.009, 7.46, 19.515], [5.903, 2.475, 21.714], [9.929, 8.98, 14.664], [5.832, 5.812, 19.592], [0.651, 5.963, 21.716], [1.901, 2.462, 23.301], [5.855, 7.72, 23.669], [6.147, 9.772, 19.63], [4.804, 2.496, 17.94], [7.15, 9.465, 23.294], [3.371, 9.461, 21.908], [9.737, 0.716, 22.194], [7.151, 2.464, 23.298], [9.471, 0.918, 16.15], [7.151, 5.965, 23.301], [1.899, 5.96, 23.303], [9.736, 7.715, 22.195], [3.044, 7.712, 23.726], [3.694, 0.739, 17.816], [3.049, 4.211, 23.728], [1.852, 4.366, 19.402], [4.485, 7.713, 22.198], [8.833, 0.736, 12.977], [3.373, 5.963, 21.915], [0.562, 2.546, 19.45], [0.602, 7.712, 23.671], [9.74, 4.216, 22.198], [2.504, 9.8, 18.702], [0.76, 9.339, 19.521], [8.295, 0.713, 23.719], [8.622, 9.467, 21.902], [6.763, 7.488, 11.358], [3.043, 0.707, 23.721], [0.653, 2.472, 21.714], [4.943, 9.532, 18.008], [-0.407, 6.017, 17.976], [2.814, 7.756, 16.597], [8.786, 7.708, 18.108], [4.49, 4.215, 22.202], [4.986, 7.761, 20.036], [3.409, 3.999, 18.212], [0.792, 5.865, 15.278], [3.375, 2.465, 21.914], [0.649, 9.463, 21.712], [8.298, 4.214, 23.721], [4.484, 0.713, 22.196], [7.8, 9.0, 19.081], [-0.338, 0.476, 14.356], [0.606, 4.215, 23.676], [8.144, 7.647, 13.789], [8.623, 5.965, 21.912], [0.634, 7.701, 16.067], [8.695, 7.664, 16.109], [7.358, 6.37, 18.498], [7.6, 3.098, 14.313], [1.568, 7.622, 12.287], [6.331, 6.188, 13.683], [4.808, 8.35, 14.832], [2.68, 4.421, 16.493], [2.251, 2.091, 18.442], [8.986, 1.91, 16.894], [2.806, 0.823, 14.732], [1.152, 9.935, 12.726], [8.837, 8.115, 14.834], [3.312, 6.144, 14.576], [7.684, 3.459, 15.637], [8.545, 4.498, 18.016], [7.644, 6.286, 13.649], [-0.591, 4.224, 20.069], [1.591, 8.662, 13.119], [7.878, 4.699, 16.089]]}, "run_times": ["melt and quench of 2 cells with the learned potential PET-MAD, 64 runs (164 atoms): 2,029 to 5,369 s each on 4 vCPUs (AMD EPYC, Intel Xeon).", "r²SCAN relaxation, 127 runs (164 atoms): 110 to 740 s each on 16 vCPUs (AMD EPYC, Intel Xeon).", "HSE06 single point, 4 runs (164 atoms): 589 to 679 s each on 16 vCPUs (AMD EPYC)."]}